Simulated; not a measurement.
{"formula": "Na6FeS4", "space_group": "P6_3mc", "property": "Bader charges", "method": {"name": "r²SCAN, with Bader's analysis of the density", "program": "our DFT code", "known_error": "In our tests on over 100 crystals, our DFT code's and VASP's mean charges of an element differed by 0.01 e in the median, and by about 0.3 e at most, in perchlorates, where our DFT code's match a calculation with all the electrons."}, "notes": ["A Bader charge is not an oxidation state: in a salt it's usually smaller, and in an alloy it also counts how the atoms share the space.", "Our own script averages the atoms' charges, and gives any maximum of the density on a bond between two like atoms of a non-metal or metalloid to those atoms.", "The remaining notes are on the crystal's structure and ground state.", "r²SCAN can choose the wrong magnetic order, or give one to a crystal that really has none."], "caution": "The crystal's structure or ground state is in some doubt; see the notes after the results.", "structure": {"cell": {"a": 8.895, "c": 6.883}, "sites": [["Na", "6c", 0.1472, 0.8528, 0], ["Na", "6c", 0.4688, 0.5312, 0.3291], ["Fe", "2b", "1/3", "2/3", 0.7098], ["S", "2b", "1/3", "2/3", 0.0548], ["S", "6c", 0.188, 0.812, 0.6052]], "relaxed_in": "r²SCAN", "starting_structure": "a calculated one from the Materials Project"}, "values": {"mean_charges_e": {"Na": 0.84, "Fe": 0.96, "S": -1.5}, "mean_basin_volumes_Å3": {"Na": 10.0, "Fe": 13.2, "S": 40.1}}, "ground_state": {"method": "r²SCAN", "program": "our DFT code", "energy_above_hull_meV_per_atom": 25, "magnetic_order": "ferrimagnetic"}, "notes_on_the_results": {"notes": ["The remaining notes are on the crystal's structure and ground state.", "Its opposed Fe moments are equal, as in an antiferromagnet, and it counts as ferrimagnetic only because the cell that was calculated lacks the symmetry that relates their sites in the structure that is given.", "A distortion to a lower symmetry strains the crystal by up to 0.5% and shifts atoms by up to 0.07 Å, which is averaged out in the structure that is given.", "Without a U, the gap in r²SCAN of a compound with moments on an open d shell can be several times too narrow."]}, "run_times": {"this_property": ["Our DFT code, r²SCAN single point with Bader charges (44 atoms, 45 k-points, spin-polarised): 6.7 min on 16 vCPUs (AMD EPYC)."]}}